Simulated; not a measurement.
{"material": "amorphous SiO₂/largely crystalline HfO₂ with an oxide layer of 50% W and 50% Yb, at 10.9×10¹⁴ cations/cm²", "family": "thinner and thicker dipole layers between amorphous silica and largely crystalline hafnia", "design": {"dopant": "Yb", "codopant": "W", "share": 50, "cations": 12}, "added_cations_1e14_per_cm2": {"W": 5.44, "Yb": 5.44}, "method": "Learned potentials made this structure. NEP89 quenched the two films, and PET-MAD relaxed them, and then, with every mass set to 25 u, melted the middle of the stack at 5000 K, held it at 3200 K for 4.5 ps, cooled it to 1400 K in 9 ps and then to 100 K, and relaxed it. r²SCAN in VASP at 420 eV (PAW, Γ point, dipole correction) then relaxed it for up to 12 steps, towards 0.12 eV/Å. Atoms tagged 0 stayed where the potentials put them, and those tagged 2 moved as one body. A threshold shift is the vacuum step of a blank, which is the same stack with a layer of HfO₂, less this stack's. The learned potential is poor for open 4f shells, so it melted Lu in place of Yb, and only the DFT relaxation tells the two apart. There Yb is trivalent, with its 4f electrons held in the core, so their levels are left out of the gap. Our DFT code has no PAW file of Eu, Gd or Yb with 4f in the core, so VASP calculated these cells. The undoped ones are our DFT code's. The blank's layer has as many cations as this one. What HSE06 adds to the blank is taken from a blank with eight. No cell was tested for whether bonds still join the silica to the hafnia.", "check_against_measurements": "At this dose the method failed its check. With La, Al and Y, mean shifts from the blank were 0.37 V off, where predicting no shift gives 0.29, though the three came out in the measured order. From the stack with no layer, which wasn't the check's zero, they were 0.20 V off. The measured values were interpolated or scaled from other doses, and the other elements and quantities are unchecked at this one. No measured shift was compared for W. No measured shift was compared for Yb.", "limits": "There is no silicon channel, gate metal or fixed charge, and the layer was put at the interface by hand. The potentials have no explicit long-range electrostatics. PET-MAD's energies favour large dipoles more than r²SCAN's do, so it probably exaggerates differences between layers. The slab's free faces can set its gap. The melt's height is fixed by an assumed volume for each oxide, which the added thickness mostly repeats.", "note": "This is one small glass. Its step scatters from glass to glass by 0.6 to 1.2 V, depending on the layer, so only the mean of many is a prediction. A state's shares are of its weight inside VASP's PAW spheres, and another division would give other shares.", "zero_of_the_shifts": "The blank only adds HfO₂ to HfO₂, which should shift nothing, yet its vacuum step lies 0.41 ± 0.05 V from that of the stack with no layer, for an unknown cause. So the zero of these shifts is unsure by about that much, and those from the blank were mostly more negative than the measured ones. This layer's mean shift is negative from the blank and positive from the stack with no layer, so the calculation doesn't show which way it moves a threshold.", "threshold_shift_of_all_cells_V": {"mean": -0.281, "standard_error": 0.092, "cells": 128, "mean_from_the_stack_with_no_layer": 0.129}, "r2SCAN": {"vacuum_step_hafnia_less_silica_eV": -3.082, "slab_gap_eV": 1.744, "highest_filled_state_shares": {"Si": 0.01, "O": 0.93, "Hf": 0.0, "Yb": 0.07, "W": 0.0}, "lowest_empty_state_shares": {"Si": 0.0, "O": 0.19, "Hf": 0.09, "Yb": 0.0, "W": 0.72}, "threshold_shift_V": 1.394, "largest_force_left_eV_per_angstrom": 0.236, "dopants": {"W": {"effective_coordination_number": 4.39, "oxygen_bond_angstrom": 1.836, "share_of_its_oxygens_on_Si": 0.12, "share_of_its_oxygens_on_Hf": 0.31}, "Yb": {"effective_coordination_number": 4.98, "oxygen_bond_angstrom": 2.18, "share_of_its_oxygens_on_Si": 0.3, "share_of_its_oxygens_on_Hf": 0.3}}, "Si_O_Si_bridges": 42, "oxygens_on_one_Si": 12, "O_O_bonds": 0}, "structure_from_the_learned_potentials": {"cell_angstrom": [10.5, 10.5, 32.0], "elements": "Si O Si O O O O O O Si O O O O Si Si O Si O Si O O O O Si O Si Si O O Si O O Si Si Si O O O Si O Si O O O Si Si Si Si O O O O O O O O O O O Si Si O O Si O O Si O O O O Hf O O O O O O O O O O O Hf Hf Hf O Hf O O O O O Hf Hf O O Hf O Hf O O O Hf O O O O Hf Hf O O Hf O O O O Hf Hf O O Hf Hf O O Hf O O Hf O O O Hf Hf O O O Hf O Hf O Hf O O O Yb O W Yb O O O W O W W O O O O O Yb O O O O O O O O O O O W W O O O O Yb Yb Yb", "tags": "111010101100101011100001100001100000100110101101111001101110001000011100111121222112111212221112212122221211222122212111211211122111122112212222111111111111111111111111111111111111111", "positions_angstrom": [[6.979, 8.019, 10.258], [10.328, 0.648, 10.352], [2.996, 9.722, 11.494], [9.895, 1.526, 6.375], [1.329, 3.698, 13.193], [2.95, 8.216, 5.653], [2.864, 8.463, 14.818], [3.954, 6.67, 9.078], [8.122, 4.74, 13.016], [10.494, 0.072, 11.899], [7.539, 0.433, 5.607], [5.524, 9.154, 5.578], [1.364, 7.223, 12.068], [8.316, 4.594, 8.019], [8.077, 8.688, 12.952], [4.426, 3.384, 8.901], [2.939, 9.003, 10.044], [7.142, 5.023, 9.075], [1.584, 2.388, 10.843], [0.412, 2.685, 6.918], [1.203, 8.597, 7.564], [1.874, 0.763, 8.543], [1.94, 2.366, 6.502], [7.067, 6.677, 9.28], [8.797, 4.643, 11.583], [10.326, 4.081, 6.353], [7.068, 9.426, 6.048], [8.041, 10.284, 8.648], [0.317, 2.795, 8.547], [5.43, 8.449, 10.239], [4.545, 2.044, 11.744], [9.375, 7.399, 7.599], [2.1, 6.208, 7.148], [9.219, 7.242, 5.981], [4.06, 9.236, 6.308], [2.875, 1.327, 7.353], [3.734, 8.733, 12.526], [3.12, 4.274, 8.573], [8.546, 5.795, 5.656], [0.599, 2.769, 12.153], [7.492, 7.668, 11.742], [1.636, 7.568, 6.375], [8.461, 7.612, 14.086], [5.764, 4.244, 8.548], [7.589, 4.445, 10.502], [3.424, 5.243, 17.491], [8.265, 1.59, 6.484], [4.157, 8.254, 9.303], [0.519, 6.764, 10.742], [4.512, 2.969, 10.446], [7.709, 9.504, 10.022], [0.289, 7.352, 5.448], [3.415, 0.221, 6.309], [9.732, 5.927, 11.176], [3.863, 0.601, 11.484], [9.588, 9.929, 8.312], [3.86, 6.094, 13.309], [4.086, 2.786, 13.09], [9.372, 9.535, 12.384], [7.849, 1.303, 8.062], [10.303, 8.498, 8.362], [2.657, 5.803, 8.622], [1.496, 5.943, 9.742], [7.112, 9.356, 7.68], [8.732, 4.411, 6.475], [4.313, 8.902, 7.859], [8.168, 8.371, 5.447], [0.886, 1.638, 9.566], [1.481, 9.928, 11.975], [0.005, 8.059, 9.904], [4.19, 2.051, 7.998], [7.878, 3.098, 5.982], [9.055, 8.357, 22.751], [2.506, 5.14, 20.789], [0.686, 5.76, 22.907], [9.598, 5.372, 18.201], [0.785, 4.275, 26.552], [4.005, 3.338, 22.42], [4.287, 4.276, 26.552], [0.786, 9.524, 26.553], [9.538, 1.866, 24.543], [4.362, 4.568, 18.632], [0.446, 3.082, 22.193], [7.786, 9.523, 26.552], [6.024, 2.681, 22.426], [9.484, 4.505, 22.434], [4.611, 9.933, 21.457], [4.288, 9.524, 26.552], [2.269, 6.798, 22.11], [6.037, 9.841, 24.733], [6.035, 1.868, 24.543], [9.538, 9.841, 24.732], [2.109, 10.246, 18.888], [2.35, 1.921, 20.444], [6.467, 1.334, 19.552], [2.536, 8.374, 26.123], [4.283, 7.084, 26.49], [2.877, 8.72, 21.31], [9.538, 3.124, 26.125], [5.507, 2.911, 20.372], [4.287, 5.709, 25.022], [7.789, 4.274, 26.553], [7.789, 7.082, 26.493], [4.288, 1.834, 26.499], [6.225, 6.736, 22.229], [2.536, 4.593, 24.734], [3.916, 0.702, 22.827], [0.054, 0.501, 20.357], [9.538, 4.588, 24.73], [6.037, 3.124, 26.126], [9.538, 8.373, 26.124], [7.207, 4.557, 18.9], [0.787, 7.082, 26.497], [4.288, 0.462, 25.027], [2.531, 7.12, 24.539], [4.147, 6.17, 22.622], [0.788, 1.833, 26.498], [5.666, 8.624, 22.294], [4.57, 4.705, 20.705], [0.827, 5.304, 19.489], [2.539, 1.871, 24.544], [9.987, 8.664, 18.89], [9.666, 1.339, 22.052], [2.537, 3.126, 26.127], [0.871, 0.689, 22.933], [8.008, 7.713, 21.201], [1.07, 9.129, 20.305], [6.038, 4.591, 24.734], [6.038, 7.117, 24.541], [2.373, 2.181, 22.488], [8.07, 6.014, 23.003], [8.496, 10.31, 22.65], [6.191, 4.629, 22.03], [7.788, 0.459, 25.025], [0.786, 5.711, 25.023], [3.823, 4.394, 16.184], [0.343, 8.52, 22.145], [7.787, 1.832, 26.495], [0.788, 0.461, 25.026], [5.742, 6.405, 20.297], [7.789, 5.708, 25.023], [9.54, 7.116, 24.541], [6.037, 8.374, 26.122], [2.538, 9.845, 24.735], [0.096, 1.376, 12.851], [4.08, 6.783, 17.364], [4.087, 0.362, 17.633], [5.116, 0.969, 14.937], [9.284, 9.997, 17.865], [7.824, 6.622, 19.387], [9.457, 5.078, 20.576], [2.523, 1.974, 17.681], [10.463, 0.886, 17.693], [8.781, 3.696, 18.596], [6.142, 1.793, 12.195], [5.646, 7.512, 16.758], [1.368, 1.558, 18.946], [1.659, 6.052, 14.611], [0.315, 3.17, 19.037], [4.951, 9.236, 16.558], [4.936, 10.393, 19.495], [6.115, 3.728, 14.835], [4.967, 9.392, 14.179], [6.833, 9.633, 13.354], [8.967, 9.382, 16.319], [6.599, 5.856, 16.534], [8.206, 2.868, 22.474], [7.823, 1.629, 14.501], [5.76, 7.507, 14.91], [9.775, 3.375, 11.452], [7.741, 0.015, 18.58], [6.87, 7.952, 17.997], [8.407, 2.312, 19.792], [1.147, 7.115, 20.202], [2.487, 7.216, 13.596], [6.253, 2.073, 14.048], [8.259, 3.063, 17.066], [1.887, 5.377, 17.846], [6.282, 0.838, 21.536], [5.581, 1.831, 17.784], [5.911, 3.816, 17.05], [3.041, 4.258, 14.142], [7.294, 5.974, 14.391]]}, "structure_after_r2SCAN": {"cell_angstrom": [10.5, 10.5, 32.0], "elements": "Si O Si O O O O O O Si O O O O Si Si O Si O Si O O O O Si O Si Si O O Si O O Si Si Si O O O Si O Si O O O Si Si Si Si O O O O O O O O O O O Si Si O O Si O O Si O O O O Hf O O O O O O O O O O O Hf Hf Hf O Hf O O O O O Hf Hf O O Hf O Hf O O O Hf O O O O Hf Hf O O Hf O O O O Hf Hf O O Hf Hf O O Hf O O Hf O O O Hf Hf O O O Hf O Hf O Hf O O O Yb O W Yb O O O W O W W O O O O O Yb O O O O O O O O O O O W W O O O O Yb Yb Yb", "tags": "111010101100101011100001100001100000100110101101111001101110001000011100111121222112111212221112212122221211222122212111211211122111122112212222111111111111111111111111111111111111111", "positions_angstrom": [[6.988, 8.014, 10.252], [10.339, 0.643, 10.347], [3.001, 9.722, 11.51], [9.895, 1.526, 6.375], [1.386, 3.677, 13.161], [2.95, 8.216, 5.653], [2.956, 8.386, 14.874], [3.954, 6.67, 9.078], [8.18, 4.673, 13.002], [10.501, 0.074, 11.892], [7.539, 0.433, 5.607], [5.524, 9.154, 5.578], [1.376, 7.202, 12.08], [8.316, 4.594, 8.019], [8.092, 8.686, 12.939], [4.426, 3.384, 8.901], [2.957, 9.011, 10.062], [7.143, 5.021, 9.067], [1.62, 2.361, 10.827], [0.412, 2.685, 6.918], [1.203, 8.597, 7.564], [1.874, 0.763, 8.543], [1.94, 2.366, 6.502], [7.074, 6.673, 9.28], [8.828, 4.623, 11.546], [10.326, 4.081, 6.353], [7.068, 9.426, 6.048], [8.041, 10.284, 8.648], [0.317, 2.795, 8.547], [5.437, 8.441, 10.244], [4.595, 2.031, 11.758], [9.375, 7.399, 7.599], [2.1, 6.208, 7.148], [9.219, 7.242, 5.981], [4.06, 9.236, 6.308], [2.875, 1.327, 7.353], [3.722, 8.717, 12.553], [3.12, 4.274, 8.573], [8.546, 5.795, 5.656], [0.636, 2.761, 12.12], [7.506, 7.661, 11.742], [1.636, 7.568, 6.375], [8.512, 7.615, 14.071], [5.764, 4.244, 8.548], [7.597, 4.443, 10.498], [3.538, 5.24, 17.497], [8.265, 1.59, 6.484], [4.164, 8.254, 9.301], [0.526, 6.762, 10.741], [4.546, 2.949, 10.454], [7.711, 9.504, 10.025], [0.289, 7.352, 5.448], [3.415, 0.221, 6.309], [9.734, 5.934, 11.187], [3.883, 0.593, 11.548], [9.588, 9.929, 8.312], [3.887, 6.045, 13.272], [4.158, 2.772, 13.121], [9.37, 9.55, 12.385], [7.849, 1.303, 8.062], [10.303, 8.498, 8.362], [2.657, 5.803, 8.622], [1.503, 5.933, 9.752], [7.112, 9.356, 7.68], [8.732, 4.411, 6.475], [4.313, 8.902, 7.859], [8.168, 8.371, 5.447], [0.89, 1.633, 9.552], [1.488, 9.925, 11.998], [0.012, 8.059, 9.908], [4.19, 2.051, 7.998], [7.878, 3.098, 5.982], [9.064, 8.459, 22.743], [2.587, 5.149, 20.791], [0.733, 5.817, 22.903], [9.72, 5.312, 18.202], [0.818, 4.365, 26.527], [4.065, 3.332, 22.383], [4.32, 4.366, 26.527], [0.82, 9.614, 26.528], [9.572, 1.956, 24.518], [4.46, 4.541, 18.64], [0.472, 3.137, 22.151], [7.82, 9.613, 26.527], [6.098, 2.739, 22.409], [9.536, 4.569, 22.439], [4.597, 9.979, 21.432], [4.321, 9.614, 26.528], [2.323, 6.815, 22.069], [6.071, 9.931, 24.708], [6.068, 1.958, 24.518], [9.571, 9.931, 24.707], [2.14, 10.189, 18.847], [2.437, 1.86, 20.447], [6.503, 1.313, 19.573], [2.569, 8.464, 26.098], [4.317, 7.174, 26.465], [2.874, 8.738, 21.285], [9.571, 3.214, 26.1], [5.657, 2.974, 20.377], [4.32, 5.799, 24.997], [7.822, 4.365, 26.528], [7.822, 7.172, 26.468], [4.322, 1.924, 26.475], [6.26, 6.788, 22.188], [2.57, 4.683, 24.709], [3.895, 0.704, 22.833], [0.113, 0.475, 20.354], [9.571, 4.678, 24.705], [6.07, 3.214, 26.101], [9.571, 8.463, 26.099], [7.313, 4.549, 18.938], [0.82, 7.172, 26.472], [4.322, 0.552, 25.002], [2.564, 7.21, 24.514], [4.187, 6.231, 22.625], [0.821, 1.923, 26.474], [5.654, 8.661, 22.238], [4.648, 4.713, 20.69], [0.923, 5.277, 19.482], [2.572, 1.961, 24.52], [10.013, 8.629, 18.851], [9.695, 1.414, 21.972], [2.57, 3.216, 26.102], [0.885, 0.775, 22.923], [8.036, 7.768, 21.212], [1.082, 9.101, 20.267], [6.072, 4.682, 24.71], [6.071, 7.207, 24.516], [2.408, 2.213, 22.462], [8.101, 6.057, 22.99], [8.529, 10.416, 22.632], [6.202, 4.692, 22.067], [7.822, 0.549, 25.0], [0.82, 5.801, 24.998], [3.942, 4.401, 16.188], [0.318, 8.578, 22.098], [7.82, 1.922, 26.47], [0.822, 0.551, 25.001], [5.824, 6.405, 20.287], [7.822, 5.798, 24.998], [9.574, 7.207, 24.516], [6.07, 8.464, 26.098], [2.571, 9.935, 24.711], [0.101, 1.388, 12.834], [4.206, 6.77, 17.402], [4.229, 0.402, 17.512], [5.102, 0.906, 15.013], [9.292, 9.987, 17.838], [7.955, 6.62, 19.406], [9.527, 5.12, 20.582], [2.606, 1.947, 17.666], [10.508, 0.867, 17.688], [8.884, 3.659, 18.666], [6.188, 1.741, 12.216], [5.78, 7.481, 16.761], [1.444, 1.49, 18.929], [1.684, 6.019, 14.624], [0.412, 3.141, 19.071], [5.092, 9.204, 16.574], [4.94, 10.453, 19.481], [6.222, 3.625, 14.878], [4.98, 9.329, 14.195], [6.826, 9.6, 13.364], [8.956, 9.421, 16.267], [6.729, 5.818, 16.532], [8.248, 2.945, 22.478], [7.858, 1.468, 14.558], [5.831, 7.451, 14.91], [9.831, 3.38, 11.396], [7.769, 0.021, 18.614], [7.039, 7.925, 17.996], [8.507, 2.275, 19.908], [1.174, 7.088, 20.216], [2.525, 7.186, 13.594], [6.299, 1.967, 14.084], [8.336, 2.969, 17.156], [2.005, 5.377, 17.878], [6.25, 0.87, 21.555], [5.68, 1.854, 17.815], [6.027, 3.813, 17.056], [3.067, 4.245, 14.149], [7.401, 5.942, 14.356]]}, "run_times": ["melt and quench of 2 cells with the learned potential PET-MAD, 64 runs (183 atoms): 2,363 to 5,221 s each on 4 vCPUs (AMD EPYC, Intel Xeon).", "r²SCAN relaxation in VASP, 128 runs (183 atoms): 1,918 to 6,652 s each on 16 vCPUs (AMD EPYC, Intel Xeon).", "HSE06 single point in VASP, 4 runs (183 atoms): 1,917 to 3,871 s each on 16 vCPUs (AMD EPYC)."]}